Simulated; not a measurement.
{"formula": "Ag2Nb(S2)(P2S6)", "space_group": "Pnma", "property": "a calculation that gave no result", "of": "relaxed structure and ground state", "method": {"name": "OFR2", "program": "VASP 6.6.1", "in_general": "The crystal is relaxed with density functional theory in VASP, a plane-wave PAW code, using OFR2, a meta-GGA functional that takes the density's Laplacian in place of the orbitals' kinetic energy, with spin. DFT starts from a learned potential's guess (PET-MAD or PET-OMat) where that lies near the starting structure, and from the starting structure too where the guess goes far. A few collinear magnetic orders are tried wherever a moment survives, and the relaxation keeps the starting symmetry unless such an order lowers it. All this is at 0 K, for perfectly ordered crystals, without zero-point energy, spin–orbit coupling, a Hubbard U or long-range dispersion forces. VASP gives the energies, forces and stresses, and our own optimiser moves the atoms and the cell, with the stress corrected for the finite cutoff. In our tests 14 of 17 magnets with up to four atoms gave a result, for 4 to 38 core-hours each, and most larger ones hadn't after three hours on 16 CPUs. Its stress missed its energy's slope by enough to move the volumes of elemental H, Mn and Fe by 4 to 5%, and its forces on Zr were noisy by up to 0.08 eV/Å. Two elements that it doesn't take here converged in it to energies that seem too low by over 0.1 eV per atom, and a compound could do the same."}, "notes": ["Its times may leave out other runs that it had begun."], "structure": {"relaxed_in": null, "starting_structure": "a measured one from the Crystallography Open Database", "before_relaxation": {"space_group": "Pnma", "cell": {"a": 12.219, "b": 26.372, "c": 6.752}, "sites": [["Ag", "8d", 0.0848, 0.0546, 0.0133], ["Ag", "8d", 0.1493, 0.0437, 0.5078], ["Nb", "8d", 0.1325, 0.6956, 0.9667], ["P", "8d", 0.1068, 0.6064, 0.3074], ["P", "8d", 0.1576, 0.6071, 0.6257], ["S", "4c", 0.0351, 0.25, 0.0604], ["S", "4c", 0.2002, 0.25, 0.4996], ["S", "4c", 0.2977, 0.25, 0.7404], ["S", "4c", 0.4388, 0.25, 0.1957], ["S", "8d", 0.005, 0.6645, 0.251], ["S", "8d", 0.0188, 0.6228, 0.7765], ["S", "8d", 0.0309, 0.5375, 0.2804], ["S", "8d", 0.2346, 0.5393, 0.6737], ["S", "8d", 0.2417, 0.1659, 0.1764], ["S", "8d", 0.2434, 0.6213, 0.1479]]}}, "notes_on_the_results": {"notes": ["The electrons did not reach self-consistency."]}, "run_times": {"this_calculation": ["The learned potential PET-MAD, first guess at the structure, which DFT may not use (104 atoms): 31 s on 4 vCPUs (AMD EPYC).", "VASP, OFR2 single point, 3 runs (104 atoms): from 2.3 h (4 k-points, spin-polarised, light settings) to 4.9 h (12 k-points) on 16 vCPUs, summing to 10 h.", "The learned potential PET-OMat, finite-difference Hessian to precondition DFT's relaxation, 2 runs (104 atoms): 32 to 43 s each on 4 vCPUs (AMD EPYC).", "VASP, OFR2 relaxation, 2 runs (104 atoms, 4 k-points): 6.2 h (10 steps) and 7.1 h (11 steps) on 32 vCPUs (AMD EPYC).", "VASP, OFR2 single point with band energies, with its SCF unconverged, 3 runs (104 atoms): from 1.7 h (6 k-points) to 4.8 h (12 k-points) on 32 vCPUs (AMD EPYC), summing to 11 h.", "VASP, check of an input that wasn't run, unfinished: 3 s on 32 vCPUs (AMD EPYC).", "Together these used 950 vCPU-hours."]}}